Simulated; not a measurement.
{"formula": "Cs2ThIBr5", "space_group": "I4mm", "property": "band gap", "method": {"name": "HSE06, without phonons or spin–orbit coupling, but for the values that name the coupling", "program": "dft"}, "notes": ["The change that spin–orbit coupling makes to the gap is from HSE06 made self-consistent with it."], "structure": {"cell": {"a": 7.937, "c": 11.389}, "sites": [["Cs", "4b", 0, 0.5, 0], ["Th", "2a", 0, 0, 0.2481], ["I", "2a", 0, 0, 0.5178], ["Br", "2a", 0, 0, -0.0007], ["Br", "8c", 0.2518, 0.2518, 0.2543]], "relaxed_in": "r²SCAN+rVV10", "starting_structure": "a calculated one from the Alexandria database"}, "values": {"band_gap_eV": 4.62, "gap_type": "direct", "valence_top_at": "Γ", "conduction_bottom_at": "Γ", "least_direct_gap_eV": 4.62, "band_gap_with_spin_orbit_eV": 4.32, "least_direct_gap_with_spin_orbit_eV": 4.32}, "ground_state": {"method": "r²SCAN+rVV10", "program": "dft", "energy_above_hull_meV_per_atom": 8, "band_gap_eV": 4.0, "band_gap_with_spin_orbit_eV": 3.73, "magnetic_order": "none"}, "notes_on_the_results": {"on_the_method": {"known_error": "In our tests on ten ionic halides to which it gave 4 to 6 eV, HSE06 was 1.1 to 2.6 eV narrower than the measured band gap."}}, "run_times": {"this_property": ["HSE06 single point with band energies, 2 runs (9 atoms, 16 k-points): 7 s (bands at 1 k-point) and 20 s (bands at 2 k-points) on 16 vCPUs.", "HSE06+SOC single point with band energies (9 atoms, 16 k-points, bands at 1 k-point): 45 s on 16 vCPUs (AMD EPYC).", "Together these used 19 vCPU-minutes."]}}